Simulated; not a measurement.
{"formula": "YSn", "space_group": "Cmcm", "property": "Mössbauer parameters", "of": {"nucleus": "119Sn"}, "method": {"name": "r²SCAN", "program": "dft", "known_error": "In our tests its isomer shifts missed 27 measured ones by 0.12 mm/s on average, and its splittings were typically a quarter off, and too large for tin(II)."}, "notes": ["The parameters are for atoms at rest. Velocities are for the γ ray of 23.87 keV. The splitting has the sign of eQVzz, for the excited level's tabulated quadrupole moment Q of −132 mb (Stone, IAEA, INDC(NDS)-0833, 2021).", "The isomer shift is against CaSnO₃ or SnO₂, from the density at the nucleus by a straight line that is fitted to the measured shifts of 27 sites. How well it ranks similar crystals hasn't been tested.", "Spin–orbit coupling is left out, which can move the gradients at and beside Sn. In our tests it moved some heavy elements' by next to nothing, and Bi's in Bi₂Se₃ by over half."], "structure": {"cell": {"a": 4.501, "b": 11.419, "c": 4.287}, "sites": [["Y", "4c", 0, 0.1347, 0.25], ["Sn", "4c", 0, 0.4069, 0.25]], "relaxed_in": "r²SCAN", "starting_structure": "a calculated one from the Open Quantum Materials Database"}, "values": {"sites": {"Sn": {"isomer_shift_mm_per_s": 1.88, "quadrupole_splitting_mm_per_s": 1.14, "Vzz_1e21_V_per_m2": -13.5, "asymmetry": 0.29, "Vzz_axis": "along a"}}}, "ground_state": {"method": "r²SCAN", "program": "dft", "energy_above_hull_meV_per_atom": 0, "magnetic_order": "none"}, "notes_on_the_results": {"notes": ["By Löwdin's projections, Sn's valence shell holds 1.35 s and 3.07 p electrons, of which the p orbital along the axis of Vzz holds 1.15 electrons, and the two across it 0.96 each on average. These counts move charge from anions to cations, so they compare only between sites with like neighbours, and to about 0.03 electron. In our tests an imbalance of under 0.2 electron followed the gradient poorly. In a few test crystals an s electron was worth about +3.6 mm/s of shift, and a p electron −0.4."]}, "run_times": {"this_property": ["r²SCAN single point with electric field gradients, 2 runs (4 atoms): 12 s (3,840 k-points) and 20 s (9,600 k-points) on 16 vCPUs (AMD EPYC).", "r²SCAN single point (4 atoms, 1,944 k-points): 50 s on 4 vCPUs (AMD EPYC).", "Together these used 12 vCPU-minutes."]}}